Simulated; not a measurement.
{"formula": "RhSbO4", "space_group": "Cmmm", "property": "Bader charges", "method": {"name": "r²SCAN, with Bader's analysis of the density", "program": "our DFT code", "known_error": "In our tests on over 100 crystals, our DFT code's and VASP's mean charges of an element differed by 0.01 e in the median, and by about 0.3 e at most, in perchlorates, where our DFT code's match a calculation with all the electrons."}, "notes": ["Sites are numbered by element in the order of the structure's list, and are given only where an element's atoms differ by 0.05 e or more.", "A Bader charge is not an oxidation state: in a salt it's usually smaller, and in an alloy it also counts how the atoms share the space.", "Our own script averages the atoms' charges, and gives any maximum of the density on a bond between two like atoms of a non-metal or metalloid to those atoms.", "Electrons between the atoms, as in an electride, count as an atom's unless the density has a maximum there.", "The values leave out spin–orbit coupling.", "The remaining notes are on the crystal's structure and ground state.", "The ground state's two gaps alone don't show whether spin–orbit coupling has inverted the bands."], "caution": "The crystal's structure or ground state is in some doubt; see the notes after the results.", "values": {"mean_charges_e": {"Rh": 1.51, "Sb": 3.05, "O": -1.14}, "charges_of_unlike_sites_e": {"O1": -1.09, "O2": -1.18}, "mean_basin_volumes_Å3": {"Rh": 11.7, "Sb": 9.3, "O": 11.5}}, "structure": {"cell": {"a": 6.432, "b": 6.557, "c": 3.167}, "sites": [["Rh", "2a", 0, 0, 0], ["Sb", "2c", 0.5, 0, 0.5], ["O", "4h", 0.1959, 0, 0.5], ["O", "4i", 0, 0.3088, 0]], "relaxed_in": "r²SCAN", "starting_structure": "a calculated one from the Alexandria database"}, "ground_state": {"method": "r²SCAN", "program": "our DFT code", "energy_above_hull_meV_per_atom": 34, "magnetic_order": "none"}, "notes_on_the_results": {"notes": ["The remaining notes are on the crystal's structure and ground state.", "The crystal lies 34 meV per atom above another structure of this formula, one from the Materials Project in space group I4_1md.", "The ground state's bands, in r²SCAN, touch or overlap only slightly, and that functional can close a real gap."]}, "run_times": {"this_property": ["Our DFT code, r²SCAN single point with Bader charges (6 atoms, 1,296 k-points): 32 s on 4 vCPUs (Intel Xeon)."]}}